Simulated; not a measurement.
{"material": "amorphous Sm₀.₈Sc₀.₂O₁.₅ on 4H-SiC", "family": "amorphous insulators on GaN and silicon carbide", "design": {"channel": "4H-SiC", "host": "Sm", "guest": "Sc", "share": 0.2, "nitrogen": 0}, "what": "one periodic stack of partly crystallised Sm₀.₈Sc₀.₂O₁.₅ and 4H-SiC(0001), with two interfaces", "formula": "Sc7Sm29C120H24O66Si120", "method": "Quenched from the melt with the learned potential PET-MAD, and partly relaxed in r²SCAN (our DFT code) with the channel's inner planes held. The barriers use this stack's line-up, HSE06 edges for the channel, and dielectric-dependent PBE0 edges for the vibrating glass. The channel is two mirrored halves, whose backs are capped with hydrogen and face each other across a gap.", "check_against_measurements": {"summary": "Barriers for holes were compared with 18 photoemission values from three groups, mostly of simple oxides on GaN. A change of insulator within one group's values was 0.63 eV off, against 1.03 eV for predicting no change, but among the metal oxides alone it was hardly better than predicting no change. Barriers for electrons failed the same check (1.6 eV off, no better than no change), and oxynitrides, the interface's own dipole and the other properties are unchecked.", "properties": {"barrier for holes": {"bar": "missed, with an error in a change of 0.63 eV, where 0.5 was allowed and predicting no change gives 1.03", "least_change_taken_as_resolved": "0.65 eV"}}, "failed": {"barrier for electrons": "an error in a change of 1.63 eV, against a bar of 0.50 and 1.60 for predicting no change"}}, "known_limit": "Against 12 measured cases on GaN and SiC, ten of this method's conduction edges were within about 0.8 eV, as often high as low. MgO's was about 3 eV too low, and that of an oxide of Al and Ti 1.5 eV too high. So a change in the barrier for electrons between insulators was no better than predicting none. Where our DFT code holds a lanthanide's 4f shell in the core, it uses pslibrary's PAW files with an added f projector. That projector was set by agreement with VASP, so a repeat in VASP isn't wholly independent.", "caveats": ["The learned potential treated Sm as Y. DFT has Sm with its 4f shell in the core, so the edges leave out any 4f levels.", "By our own rule, a cell is partly crystallised if its cations' strongest Bragg peak is over half a perfect crystal's. Glassy ones have 0.15 to 0.4 of it, and some lie between.", "The hybrid's gaps of these glasses can miss those of real films by about 2 eV either way. Silica's is 9.9 eV against a measured 8.9 (Afanas'ev and Stesmans, 2000), and MgO's barriers on GaN are 2.3 eV for holes and 0.1 for electrons, against a measured 1.2 and 2.8 (Supardan and colleagues, 2019)."], "caution": "Some of these results are doubtful; see the notes after them.", "quench_ps": 13.8, "partly_crystallised": true, "strongest_bragg_peak_of_the_cations": 0.511, "barriers_ev": {"electrons": 0.214, "holes": 2.112}, "r2scan_gap_at_one_k_point_ev": 0.854, "largest_force_left_ev_angstrom": 0.213, "structure_from_learned_potential": {"lattice_angstrom": [[9.228, 5.328, 0.0], [-9.228, 5.328, 0.0], [0.0, 0.0, 44.869]], "sites_fractional": [["Si", 0.0023, 0.4951, 0.6127], ["Si", 0.1679, 0.8323, 0.612], ["Si", 0.0011, 0.0021, 0.6102], ["Si", 0.172, 0.3335, 0.6102], ["Si", 0.3351, 0.6692, 0.6107], ["Si", 0.3294, 0.1616, 0.6113], ["Si", 0.5034, 0.5067, 0.6105], ["Si", 0.6684, 0.8346, 0.6128], ["Si", 0.4989, 0.0038, 0.6107], ["Si", 0.6674, 0.3346, 0.6028], ["Si", 0.8358, 0.6692, 0.6121], ["Si", 0.8374, 0.1682, 0.6116], ["C", 0.1653, 0.6642, 0.5975], ["C", 0.3327, 0.9994, 0.5964], ["C", 0.1683, 0.1667, 0.596], ["C", 0.3362, 0.5031, 0.5962], ["C", 0.5026, 0.8365, 0.5977], ["C", 0.4986, 0.3335, 0.5974], ["C", 0.6703, 0.6704, 0.597], ["C", 0.8323, 0.0, 0.5972], ["C", 0.6694, 0.1683, 0.5967], ["C", 0.8369, 0.5011, 0.5978], ["C", 0.0014, 0.8337, 0.5972], ["C", 0.0027, 0.3324, 0.5969], ["Si", 0.1664, 0.666, 0.5552], ["Si", 0.3323, 0.9992, 0.5548], ["Si", 0.1666, 0.1662, 0.5545], ["Si", 0.3337, 0.501, 0.5545], ["Si", 0.5004, 0.8334, 0.5552], ["Si", 0.4988, 0.3331, 0.5542], ["Si", 0.6675, 0.6685, 0.555], ["Si", 0.8329, 0.9996, 0.555], ["Si", 0.6672, 0.1662, 0.5539], ["Si", 0.835, 0.5011, 0.5544], ["Si", 0.0003, 0.8336, 0.5551], ["Si", 0.0009, 0.3332, 0.5549], ["C", 0.1667, 0.5, 0.5407], ["C", 0.3333, 0.8333, 0.5407], ["C", 0.1667, 1.0, 0.5407], ["C", 0.3333, 0.3333, 0.5407], ["C", 0.5, 0.6667, 0.5407], ["C", 0.5, 0.1667, 0.5407], ["C", 0.6667, 0.5, 0.5407], ["C", 0.8333, 0.8333, 0.5407], ["C", 0.6667, 1.0, 0.5407], ["C", 0.8333, 0.3333, 0.5407], ["C", 0.0, 0.6667, 0.5407], ["C", 0.0, 0.1667, 0.5407], ["Si", 0.1667, 0.5, 0.4985], ["Si", 0.3333, 0.8333, 0.4985], ["Si", 0.1667, 1.0, 0.4985], ["Si", 0.3333, 0.3333, 0.4985], ["Si", 0.5, 0.6667, 0.4985], ["Si", 0.5, 0.1667, 0.4985], ["Si", 0.6667, 0.5, 0.4985], ["Si", 0.8333, 0.8333, 0.4985], ["Si", 0.6667, 1.0, 0.4985], ["Si", 0.8333, 0.3333, 0.4985], ["Si", 0.0, 0.6667, 0.4985], ["Si", 0.0, 0.1667, 0.4985], ["C", 0.1667, 0.6667, 0.4845], ["C", 0.3333, 0.0, 0.4845], ["C", 0.1667, 0.1667, 0.4845], ["C", 0.3333, 0.5, 0.4845], ["C", 0.5, 0.8333, 0.4845], ["C", 0.5, 0.3333, 0.4845], ["C", 0.6667, 0.6667, 0.4845], ["C", 0.8333, 0.0, 0.4845], ["C", 0.6667, 0.1667, 0.4845], ["C", 0.8333, 0.5, 0.4845], ["C", 0.0, 0.8333, 0.4845], ["C", 0.0, 0.3333, 0.4845], ["Si", 0.1667, 0.6667, 0.4424], ["Si", 0.3333, 0.0, 0.4424], ["Si", 0.1667, 0.1667, 0.4424], ["Si", 0.3333, 0.5, 0.4424], ["Si", 0.5, 0.8333, 0.4424], ["Si", 0.5, 0.3333, 0.4424], ["Si", 0.6667, 0.6667, 0.4424], ["Si", 0.8333, 0.0, 0.4424], ["Si", 0.6667, 0.1667, 0.4424], ["Si", 0.8333, 0.5, 0.4424], ["Si", 0.0, 0.8333, 0.4424], ["Si", 0.0, 0.3333, 0.4424], ["C", 1.0, 0.5, 0.4285], ["C", 0.1667, 0.8333, 0.4285], ["C", 0.0, 0.0, 0.4285], ["C", 0.1667, 0.3333, 0.4285], ["C", 0.3333, 0.6667, 0.4285], ["C", 0.3333, 0.1667, 0.4285], ["C", 0.5, 0.5, 0.4285], ["C", 0.6667, 0.8333, 0.4285], ["C", 0.5, 1.0, 0.4285], ["C", 0.6667, 0.3333, 0.4285], ["C", 0.8333, 0.6667, 0.4285], ["C", 0.8333, 0.1667, 0.4285], ["Si", 1.0, 0.5, 0.3863], ["Si", 0.1667, 0.8333, 0.3863], ["Si", 0.0, 0.0, 0.3863], ["Si", 0.1667, 0.3333, 0.3863], ["Si", 0.3333, 0.6667, 0.3863], ["Si", 0.3333, 0.1667, 0.3863], ["Si", 0.5, 0.5, 0.3863], ["Si", 0.6667, 0.8333, 0.3863], ["Si", 0.5, 1.0, 0.3863], ["Si", 0.6667, 0.3333, 0.3863], ["Si", 0.8333, 0.6667, 0.3863], ["Si", 0.8333, 0.1667, 0.3863], ["C", 0.1667, 0.6667, 0.3722], ["C", 0.3333, 0.0, 0.3722], ["C", 0.1667, 0.1667, 0.3722], ["C", 0.3333, 0.5, 0.3722], ["C", 0.5, 0.8333, 0.3722], ["C", 0.5, 0.3333, 0.3722], ["C", 0.6667, 0.6667, 0.3722], ["C", 0.8333, 0.0, 0.3722], ["C", 0.6667, 0.1667, 0.3722], ["C", 0.8333, 0.5, 0.3722], ["C", 0.0, 0.8333, 0.3722], ["C", 0.0, 0.3333, 0.3722], ["H", 0.1667, 0.6667, 0.3484], ["H", 0.3333, 0.0, 0.3484], ["H", 0.1667, 0.1667, 0.3484], ["H", 0.3333, 0.5, 0.3484], ["H", 0.5, 0.8333, 0.3484], ["H", 0.5, 0.3333, 0.3484], ["H", 0.6667, 0.6667, 0.3484], ["H", 0.8333, 0.0, 0.3484], ["H", 0.6667, 0.1667, 0.3484], ["H", 0.8333, 0.5, 0.3484], ["H", 0.0, 0.8333, 0.3484], ["H", 0.0, 0.3333, 0.3484], ["Si", 0.0025, 0.5003, 0.9999], ["Si", 0.1656, 0.8353, 0.9988], ["Si", 0.9956, 0.0054, 0.9993], ["Si", 0.1661, 0.3359, 0.9976], ["Si", 0.3328, 0.6714, 0.9983], ["Si", 0.3285, 0.1643, 0.0], ["Si", 0.4993, 0.5038, 0.9999], ["Si", 0.6653, 0.836, 0.9986], ["Si", 0.5014, 0.0024, 0.002], ["Si", 0.6655, 0.3373, 0.0009], ["Si", 0.8334, 0.6705, 0.9978], ["Si", 0.8293, 0.1665, 0.0019], ["C", 0.1667, 0.6698, 0.0135], ["C", 0.3317, 0.0001, 0.0141], ["C", 0.1647, 0.1696, 0.0133], ["C", 0.3311, 0.5026, 0.0125], ["C", 0.4992, 0.8339, 0.0139], ["C", 0.4966, 0.3342, 0.0136], ["C", 0.6673, 0.6692, 0.0132], ["C", 0.83, 0.0002, 0.0145], ["C", 0.6656, 0.171, 0.0152], ["C", 0.8346, 0.5039, 0.013], ["C", 0.9992, 0.8373, 0.0124], ["C", 0.0002, 0.333, 0.0138], ["Si", 0.167, 0.6675, 0.0557], ["Si", 0.3326, 0.9996, 0.0562], ["Si", 0.1661, 0.1675, 0.0557], ["Si", 0.3325, 0.5004, 0.0554], ["Si", 0.4997, 0.8327, 0.056], ["Si", 0.4993, 0.3335, 0.056], ["Si", 0.6671, 0.6673, 0.0556], ["Si", 0.8327, 0.9995, 0.0562], ["Si", 0.6666, 0.1676, 0.0568], ["Si", 0.8338, 0.5012, 0.0557], ["Si", 0.9996, 0.8338, 0.0553], ["Si", 0.0007, 0.3334, 0.056], ["C", 0.1667, 0.5, 0.07], ["C", 0.3333, 0.8333, 0.07], ["C", 0.1667, 1.0, 0.07], ["C", 0.3333, 0.3333, 0.07], ["C", 0.5, 0.6667, 0.07], ["C", 0.5, 0.1667, 0.07], ["C", 0.6667, 0.5, 0.07], ["C", 0.8333, 0.8333, 0.07], ["C", 0.6667, 1.0, 0.07], ["C", 0.8333, 0.3333, 0.07], ["C", 0.0, 0.6667, 0.07], ["C", 0.0, 0.1667, 0.07], ["Si", 0.1667, 0.5, 0.1122], ["Si", 0.3333, 0.8333, 0.1122], ["Si", 0.1667, 1.0, 0.1122], ["Si", 0.3333, 0.3333, 0.1122], ["Si", 0.5, 0.6667, 0.1122], ["Si", 0.5, 0.1667, 0.1122], ["Si", 0.6667, 0.5, 0.1122], ["Si", 0.8333, 0.8333, 0.1122], ["Si", 0.6667, 1.0, 0.1122], ["Si", 0.8333, 0.3333, 0.1122], ["Si", 0.0, 0.6667, 0.1122], ["Si", 0.0, 0.1667, 0.1122], ["C", 0.1667, 0.6667, 0.1263], ["C", 0.3333, 0.0, 0.1263], ["C", 0.1667, 0.1667, 0.1263], ["C", 0.3333, 0.5, 0.1263], ["C", 0.5, 0.8333, 0.1263], ["C", 0.5, 0.3333, 0.1263], ["C", 0.6667, 0.6667, 0.1263], ["C", 0.8333, 0.0, 0.1263], ["C", 0.6667, 0.1667, 0.1263], ["C", 0.8333, 0.5, 0.1263], ["C", 0.0, 0.8333, 0.1263], ["C", 0.0, 0.3333, 0.1263], ["Si", 0.1667, 0.6667, 0.1684], ["Si", 0.3333, 0.0, 0.1684], ["Si", 0.1667, 0.1667, 0.1684], ["Si", 0.3333, 0.5, 0.1684], ["Si", 0.5, 0.8333, 0.1684], ["Si", 0.5, 0.3333, 0.1684], ["Si", 0.6667, 0.6667, 0.1684], ["Si", 0.8333, 0.0, 0.1684], ["Si", 0.6667, 0.1667, 0.1684], ["Si", 0.8333, 0.5, 0.1684], ["Si", 0.0, 0.8333, 0.1684], ["Si", 0.0, 0.3333, 0.1684], ["C", 1.0, 0.5, 0.1823], ["C", 0.1667, 0.8333, 0.1823], ["C", 0.0, 0.0, 0.1823], ["C", 0.1667, 0.3333, 0.1823], ["C", 0.3333, 0.6667, 0.1823], ["C", 0.3333, 0.1667, 0.1823], ["C", 0.5, 0.5, 0.1823], ["C", 0.6667, 0.8333, 0.1823], ["C", 0.5, 1.0, 0.1823], ["C", 0.6667, 0.3333, 0.1823], ["C", 0.8333, 0.6667, 0.1823], ["C", 0.8333, 0.1667, 0.1823], ["Si", 1.0, 0.5, 0.2245], ["Si", 0.1667, 0.8333, 0.2245], ["Si", 0.0, 0.0, 0.2245], ["Si", 0.1667, 0.3333, 0.2245], ["Si", 0.3333, 0.6667, 0.2245], ["Si", 0.3333, 0.1667, 0.2245], ["Si", 0.5, 0.5, 0.2245], ["Si", 0.6667, 0.8333, 0.2245], ["Si", 0.5, 1.0, 0.2245], ["Si", 0.6667, 0.3333, 0.2245], ["Si", 0.8333, 0.6667, 0.2245], ["Si", 0.8333, 0.1667, 0.2245], ["C", 0.1667, 0.6667, 0.2385], ["C", 0.3333, 0.0, 0.2385], ["C", 0.1667, 0.1667, 0.2385], ["C", 0.3333, 0.5, 0.2385], ["C", 0.5, 0.8333, 0.2385], ["C", 0.5, 0.3333, 0.2385], ["C", 0.6667, 0.6667, 0.2385], ["C", 0.8333, 0.0, 0.2385], ["C", 0.6667, 0.1667, 0.2385], ["C", 0.8333, 0.5, 0.2385], ["C", 0.0, 0.8333, 0.2385], ["C", 0.0, 0.3333, 0.2385], ["H", 0.1667, 0.6667, 0.2624], ["H", 0.3333, 0.0, 0.2624], ["H", 0.1667, 0.1667, 0.2624], ["H", 0.3333, 0.5, 0.2624], ["H", 0.5, 0.8333, 0.2624], ["H", 0.5, 0.3333, 0.2624], ["H", 0.6667, 0.6667, 0.2624], ["H", 0.8333, 0.0, 0.2624], ["H", 0.6667, 0.1667, 0.2624], ["H", 0.8333, 0.5, 0.2624], ["H", 0.0, 0.8333, 0.2624], ["H", 0.0, 0.3333, 0.2624], ["Sm", 0.4912, 0.8696, 0.6764], ["O", 0.977, 0.6137, 0.7629], ["Sm", 0.1555, 0.9891, 0.8144], ["O", 0.0727, 0.5711, 0.9007], ["O", 0.4337, 0.5084, 0.9025], ["O", 0.6964, 0.7337, 0.8818], ["Sm", 0.9039, 0.6052, 0.8113], ["O", 0.3313, 0.6807, 0.9616], ["O", 0.5079, 0.5122, 0.6463], ["O", 0.9911, 0.2176, 0.701], ["Sm", 0.8604, 0.3095, 0.6885], ["Sm", 0.8154, 0.9483, 0.8605], ["O", 0.7352, 0.1266, 0.7874], ["O", 0.8141, 0.1579, 0.9656], ["Sc", 0.6637, 0.1811, 0.9408], ["Sc", 0.3786, 0.3367, 0.6749], ["O", 0.8331, 0.6594, 0.6478], ["O", 0.778, 0.1295, 0.859], ["O", 0.3738, 0.0774, 0.7896], ["Sm", 0.1991, 0.7415, 0.866], ["O", 0.1001, 0.7816, 0.8275], ["Sm", 0.6482, 0.4949, 0.8678], ["O", 0.8341, 0.6712, 0.9607], ["Sm", 0.1877, 0.3446, 0.7321], ["O", 0.5694, 0.262, 0.8495], ["O", 0.3216, 0.1603, 0.6474], ["Sc", 0.9116, 0.0691, 0.7872], ["O", 0.991, 0.0217, 0.9628], ["O", 0.2848, 0.1828, 0.842], ["O", 0.0138, 0.4959, 0.964], ["Sm", 0.1859, 0.4561, 0.8053], ["O", 0.074, 0.0208, 0.7699], ["O", 0.2178, 0.9062, 0.8989], ["O", 0.3786, 0.7408, 0.8985], ["O", 0.4163, 0.869, 0.7238], ["O", 0.2488, 0.1779, 0.7062], ["O", 0.2659, 0.5973, 0.8422], ["Sm", 0.6274, 0.7148, 0.7906], ["O", 0.3919, 0.9533, 0.8505], ["O", 0.0006, 0.4759, 0.649], ["Sm", 0.6551, 0.678, 0.9318], ["O", 0.6196, 0.8507, 0.828], ["O", 0.1736, 0.8364, 0.6478], ["O", 0.9758, 0.429, 0.8166], ["O", 0.3351, 0.4816, 0.6974], ["O", 0.0009, 0.011, 0.6463], ["Sm", 0.1347, 0.9963, 0.9318], ["O", 0.098, 0.3309, 0.8906], ["O", 0.8397, 0.7651, 0.7979], ["O", 0.8564, 0.5361, 0.8588], ["O", 0.5042, 0.0212, 0.6463], ["Sm", 0.6329, 0.0199, 0.7427], ["O", 0.7268, 0.2708, 0.731], ["Sm", 0.4701, 0.665, 0.8634], ["Sm", 0.866, 0.3525, 0.7716], ["O", 0.6927, 0.4071, 0.7872], ["O", 0.1629, 0.3376, 0.96], ["O", 0.1919, 0.3425, 0.6462], ["Sc", 0.3898, 0.1044, 0.8755], ["Sm", 0.6872, 0.6477, 0.6809], ["Sm", 0.2423, 0.5247, 0.9231], ["Sc", 0.192, 0.4991, 0.6711], ["O", 0.6927, 0.634, 0.7357], ["Sm", 0.4576, 0.3286, 0.9328], ["Sm", 0.9221, 0.3687, 0.8684], ["Sm", 0.609, 0.4091, 0.7393], ["O", 0.5193, 0.5287, 0.8265], ["O", 0.6678, 0.8336, 0.6503], ["O", 0.6758, 0.4823, 0.9139], ["O", 0.2667, 0.5622, 0.7646], ["Sm", 0.9699, 0.1901, 0.9322], ["O", 0.1709, 0.8439, 0.9618], ["O", 0.1386, 0.8687, 0.7241], ["O", 0.3901, 0.3247, 0.7606], ["O", 0.8351, 0.2956, 0.9145], ["O", 0.5806, 0.4086, 0.6918], ["O", 0.0322, 0.2718, 0.7722], ["O", 0.5138, 0.009, 0.9657], ["Sm", 0.5991, 0.0659, 0.829], ["O", 0.3163, 0.1536, 0.9635], ["O", 0.2786, 0.1879, 0.9025], ["O", 0.8346, 0.1678, 0.6476], ["Sc", 0.1456, 0.192, 0.8722], ["O", 0.6954, 0.0238, 0.6978], ["Sm", 0.2768, 0.0802, 0.7467], ["Sm", 0.4727, 0.3052, 0.8081], ["Sm", 0.3584, 0.874, 0.9328], ["O", 0.6652, 0.835, 0.9624], ["O", 0.8935, 0.8692, 0.6983], ["Sm", 0.9154, 0.8046, 0.7456], ["O", 0.4997, 0.5057, 0.9633], ["O", 0.9819, 0.0351, 0.898], ["O", 0.0807, 0.4981, 0.7092], ["O", 0.6618, 0.3382, 0.9637], ["O", 0.3363, 0.6748, 0.6476], ["O", 0.9988, 0.0695, 0.83], ["Sc", 0.8682, 0.0284, 0.6783], ["Sm", 0.1852, 0.6865, 0.7385], ["O", 0.7535, 0.9129, 0.7607], ["Sm", 0.1307, 0.9633, 0.6785], ["Sm", 0.8921, 0.5271, 0.9311], ["O", 0.4976, 0.1243, 0.9136]]}, "structure_after_r2scan": {"lattice_angstrom": [[9.228, 5.328, 0.0], [-9.228, 5.328, 0.0], [0.0, 0.0, 44.869]], "sites_fractional": [["Si", 0.0026, 0.4945, 0.6128], ["Si", 0.1735, 0.8314, 0.6116], ["Si", 0.9995, 0.0022, 0.6095], ["Si", 0.1711, 0.3314, 0.6102], ["Si", 0.333, 0.6644, 0.611], ["Si", 0.3281, 0.1596, 0.6101], ["Si", 0.5023, 0.5037, 0.6097], ["Si", 0.6662, 0.8339, 0.6123], ["Si", 0.5015, 0.0086, 0.6098], ["Si", 0.6669, 0.3337, 0.6028], ["Si", 0.8372, 0.6699, 0.6125], ["Si", 0.8361, 0.1674, 0.6106], ["C", 0.1656, 0.6623, 0.5973], ["C", 0.3336, 0.9989, 0.5955], ["C", 0.1669, 0.1658, 0.5955], ["C", 0.3354, 0.5009, 0.596], ["C", 0.5, 0.8356, 0.5981], ["C", 0.4982, 0.3319, 0.5968], ["C", 0.6703, 0.6695, 0.5972], ["C", 0.8307, 0.9988, 0.5966], ["C", 0.6708, 0.1693, 0.5954], ["C", 0.8367, 0.5011, 0.5982], ["C", 0.0043, 0.8342, 0.5978], ["C", 0.0028, 0.332, 0.5968], ["Si", 0.1665, 0.6654, 0.5552], ["Si", 0.3324, 0.999, 0.5543], ["Si", 0.1663, 0.1662, 0.5543], ["Si", 0.3334, 0.5007, 0.5545], ["Si", 0.4995, 0.8332, 0.5553], ["Si", 0.4988, 0.3327, 0.5539], ["Si", 0.6677, 0.6683, 0.5551], ["Si", 0.8327, 0.9995, 0.5548], ["Si", 0.6675, 0.1666, 0.5534], ["Si", 0.8348, 0.5007, 0.5544], ["Si", 0.0009, 0.8337, 0.5554], ["Si", 0.0011, 0.3332, 0.5549], ["C", 0.1667, 0.5, 0.5407], ["C", 0.3333, 0.8333, 0.5407], ["C", 0.1667, 1.0, 0.5407], ["C", 0.3333, 0.3333, 0.5407], ["C", 0.5, 0.6667, 0.5407], ["C", 0.5, 0.1667, 0.5407], ["C", 0.6667, 0.5, 0.5407], ["C", 0.8333, 0.8333, 0.5407], ["C", 0.6667, 1.0, 0.5407], ["C", 0.8333, 0.3333, 0.5407], ["C", 0.0, 0.6667, 0.5407], ["C", 0.0, 0.1667, 0.5407], ["Si", 0.1667, 0.5, 0.4985], ["Si", 0.3333, 0.8333, 0.4985], ["Si", 0.1667, 1.0, 0.4985], ["Si", 0.3333, 0.3333, 0.4985], ["Si", 0.5, 0.6667, 0.4985], ["Si", 0.5, 0.1667, 0.4985], ["Si", 0.6667, 0.5, 0.4985], ["Si", 0.8333, 0.8333, 0.4985], ["Si", 0.6667, 1.0, 0.4985], ["Si", 0.8333, 0.3333, 0.4985], ["Si", 0.0, 0.6667, 0.4985], ["Si", 0.0, 0.1667, 0.4985], ["C", 0.1667, 0.6667, 0.4845], ["C", 0.3333, 0.0, 0.4845], ["C", 0.1667, 0.1667, 0.4845], ["C", 0.3333, 0.5, 0.4845], ["C", 0.5, 0.8333, 0.4845], ["C", 0.5, 0.3333, 0.4845], ["C", 0.6667, 0.6667, 0.4845], ["C", 0.8333, 0.0, 0.4845], ["C", 0.6667, 0.1667, 0.4845], ["C", 0.8333, 0.5, 0.4845], ["C", 0.0, 0.8333, 0.4845], ["C", 0.0, 0.3333, 0.4845], ["Si", 0.1667, 0.6667, 0.4424], ["Si", 0.3333, 0.0, 0.4424], ["Si", 0.1667, 0.1667, 0.4424], ["Si", 0.3333, 0.5, 0.4424], ["Si", 0.5, 0.8333, 0.4424], ["Si", 0.5, 0.3333, 0.4424], ["Si", 0.6667, 0.6667, 0.4424], ["Si", 0.8333, 0.0, 0.4424], ["Si", 0.6667, 0.1667, 0.4424], ["Si", 0.8333, 0.5, 0.4424], ["Si", 0.0, 0.8333, 0.4424], ["Si", 0.0, 0.3333, 0.4424], ["C", 1.0, 0.5, 0.4285], ["C", 0.1667, 0.8333, 0.4285], ["C", 0.0, 0.0, 0.4285], ["C", 0.1667, 0.3333, 0.4285], ["C", 0.3333, 0.6667, 0.4285], ["C", 0.3333, 0.1667, 0.4285], ["C", 0.5, 0.5, 0.4285], ["C", 0.6667, 0.8333, 0.4285], ["C", 0.5, 1.0, 0.4285], ["C", 0.6667, 0.3333, 0.4285], ["C", 0.8333, 0.6667, 0.4285], ["C", 0.8333, 0.1667, 0.4285], ["Si", 1.0, 0.5, 0.3863], ["Si", 0.1667, 0.8333, 0.3863], ["Si", 0.0, 0.0, 0.3863], ["Si", 0.1667, 0.3333, 0.3863], ["Si", 0.3333, 0.6667, 0.3863], ["Si", 0.3333, 0.1667, 0.3863], ["Si", 0.5, 0.5, 0.3863], ["Si", 0.6667, 0.8333, 0.3863], ["Si", 0.5, 1.0, 0.3863], ["Si", 0.6667, 0.3333, 0.3863], ["Si", 0.8333, 0.6667, 0.3863], ["Si", 0.8333, 0.1667, 0.3863], ["C", 0.1667, 0.6667, 0.3722], ["C", 0.3333, 0.0, 0.3722], ["C", 0.1667, 0.1667, 0.3722], ["C", 0.3333, 0.5, 0.3722], ["C", 0.5, 0.8333, 0.3722], ["C", 0.5, 0.3333, 0.3722], ["C", 0.6667, 0.6667, 0.3722], ["C", 0.8333, 0.0, 0.3722], ["C", 0.6667, 0.1667, 0.3722], ["C", 0.8333, 0.5, 0.3722], ["C", 0.0, 0.8333, 0.3722], ["C", 0.0, 0.3333, 0.3722], ["H", 0.1667, 0.6667, 0.3484], ["H", 0.3333, 0.0, 0.3484], ["H", 0.1667, 0.1667, 0.3484], ["H", 0.3333, 0.5, 0.3484], ["H", 0.5, 0.8333, 0.3484], ["H", 0.5, 0.3333, 0.3484], ["H", 0.6667, 0.6667, 0.3484], ["H", 0.8333, 0.0, 0.3484], ["H", 0.6667, 0.1667, 0.3484], ["H", 0.8333, 0.5, 0.3484], ["H", 0.0, 0.8333, 0.3484], ["H", 0.0, 0.3333, 0.3484], ["Si", 0.9998, 0.4953, 0.0012], ["Si", 0.1648, 0.8297, 0.9996], ["Si", 0.9946, 0.0016, 0.0004], ["Si", 0.164, 0.3311, 0.9991], ["Si", 0.3303, 0.6666, 0.0001], ["Si", 0.3265, 0.1603, 0.0007], ["Si", 0.4968, 0.5025, 0.9994], ["Si", 0.6651, 0.8354, 0.9993], ["Si", 0.5004, 0.0003, 0.0019], ["Si", 0.665, 0.3347, 0.0011], ["Si", 0.8338, 0.6695, 0.998], ["Si", 0.8288, 0.1644, 0.0027], ["C", 0.1643, 0.6653, 0.0145], ["C", 0.3309, 0.9969, 0.0143], ["C", 0.1637, 0.166, 0.0141], ["C", 0.33, 0.499, 0.0134], ["C", 0.4982, 0.8323, 0.0143], ["C", 0.4956, 0.3328, 0.013], ["C", 0.6659, 0.6668, 0.0129], ["C", 0.8296, 0.9985, 0.0151], ["C", 0.6644, 0.1686, 0.0155], ["C", 0.8329, 0.5018, 0.0134], ["C", 0.9993, 0.8348, 0.0129], ["C", 0.9989, 0.3295, 0.0149], ["Si", 0.1665, 0.6668, 0.0561], ["Si", 0.3325, 0.9989, 0.0562], ["Si", 0.1659, 0.1667, 0.056], ["Si", 0.3325, 0.4996, 0.0557], ["Si", 0.4997, 0.8328, 0.0561], ["Si", 0.499, 0.3334, 0.0558], ["Si", 0.6667, 0.6667, 0.0554], ["Si", 0.8326, 0.9993, 0.0565], ["Si", 0.6663, 0.1671, 0.0568], ["Si", 0.8333, 0.5008, 0.0557], ["Si", 0.9997, 0.8334, 0.0555], ["Si", 0.0004, 0.3325, 0.0564], ["C", 0.1667, 0.5, 0.07], ["C", 0.3333, 0.8333, 0.07], ["C", 0.1667, 1.0, 0.07], ["C", 0.3333, 0.3333, 0.07], ["C", 0.5, 0.6667, 0.07], ["C", 0.5, 0.1667, 0.07], ["C", 0.6667, 0.5, 0.07], ["C", 0.8333, 0.8333, 0.07], ["C", 0.6667, 1.0, 0.07], ["C", 0.8333, 0.3333, 0.07], ["C", 0.0, 0.6667, 0.07], ["C", 0.0, 0.1667, 0.07], ["Si", 0.1667, 0.5, 0.1122], ["Si", 0.3333, 0.8333, 0.1122], ["Si", 0.1667, 1.0, 0.1122], ["Si", 0.3333, 0.3333, 0.1122], ["Si", 0.5, 0.6667, 0.1122], ["Si", 0.5, 0.1667, 0.1122], ["Si", 0.6667, 0.5, 0.1122], ["Si", 0.8333, 0.8333, 0.1122], ["Si", 0.6667, 1.0, 0.1122], ["Si", 0.8333, 0.3333, 0.1122], ["Si", 0.0, 0.6667, 0.1122], ["Si", 0.0, 0.1667, 0.1122], ["C", 0.1667, 0.6667, 0.1263], ["C", 0.3333, 0.0, 0.1263], ["C", 0.1667, 0.1667, 0.1263], ["C", 0.3333, 0.5, 0.1263], ["C", 0.5, 0.8333, 0.1263], ["C", 0.5, 0.3333, 0.1263], ["C", 0.6667, 0.6667, 0.1263], ["C", 0.8333, 0.0, 0.1263], ["C", 0.6667, 0.1667, 0.1263], ["C", 0.8333, 0.5, 0.1263], ["C", 0.0, 0.8333, 0.1263], ["C", 0.0, 0.3333, 0.1263], ["Si", 0.1667, 0.6667, 0.1684], ["Si", 0.3333, 0.0, 0.1684], ["Si", 0.1667, 0.1667, 0.1684], ["Si", 0.3333, 0.5, 0.1684], ["Si", 0.5, 0.8333, 0.1684], ["Si", 0.5, 0.3333, 0.1684], ["Si", 0.6667, 0.6667, 0.1684], ["Si", 0.8333, 0.0, 0.1684], ["Si", 0.6667, 0.1667, 0.1684], ["Si", 0.8333, 0.5, 0.1684], ["Si", 0.0, 0.8333, 0.1684], ["Si", 0.0, 0.3333, 0.1684], ["C", 1.0, 0.5, 0.1823], ["C", 0.1667, 0.8333, 0.1823], ["C", 0.0, 0.0, 0.1823], ["C", 0.1667, 0.3333, 0.1823], ["C", 0.3333, 0.6667, 0.1823], ["C", 0.3333, 0.1667, 0.1823], ["C", 0.5, 0.5, 0.1823], ["C", 0.6667, 0.8333, 0.1823], ["C", 0.5, 1.0, 0.1823], ["C", 0.6667, 0.3333, 0.1823], ["C", 0.8333, 0.6667, 0.1823], ["C", 0.8333, 0.1667, 0.1823], ["Si", 1.0, 0.5, 0.2245], ["Si", 0.1667, 0.8333, 0.2245], ["Si", 0.0, 0.0, 0.2245], ["Si", 0.1667, 0.3333, 0.2245], ["Si", 0.3333, 0.6667, 0.2245], ["Si", 0.3333, 0.1667, 0.2245], ["Si", 0.5, 0.5, 0.2245], ["Si", 0.6667, 0.8333, 0.2245], ["Si", 0.5, 1.0, 0.2245], ["Si", 0.6667, 0.3333, 0.2245], ["Si", 0.8333, 0.6667, 0.2245], ["Si", 0.8333, 0.1667, 0.2245], ["C", 0.1667, 0.6667, 0.2385], ["C", 0.3333, 0.0, 0.2385], ["C", 0.1667, 0.1667, 0.2385], ["C", 0.3333, 0.5, 0.2385], ["C", 0.5, 0.8333, 0.2385], ["C", 0.5, 0.3333, 0.2385], ["C", 0.6667, 0.6667, 0.2385], ["C", 0.8333, 0.0, 0.2385], ["C", 0.6667, 0.1667, 0.2385], ["C", 0.8333, 0.5, 0.2385], ["C", 0.0, 0.8333, 0.2385], ["C", 0.0, 0.3333, 0.2385], ["H", 0.1667, 0.6667, 0.2624], ["H", 0.3333, 0.0, 0.2624], ["H", 0.1667, 0.1667, 0.2624], ["H", 0.3333, 0.5, 0.2624], ["H", 0.5, 0.8333, 0.2624], ["H", 0.5, 0.3333, 0.2624], ["H", 0.6667, 0.6667, 0.2624], ["H", 0.8333, 0.0, 0.2624], ["H", 0.6667, 0.1667, 0.2624], ["H", 0.8333, 0.5, 0.2624], ["H", 0.0, 0.8333, 0.2624], ["H", 0.0, 0.3333, 0.2624], ["Sm", 0.463, 0.8734, 0.6747], ["O", 0.9593, 0.6165, 0.7616], ["Sm", 0.1477, 0.9849, 0.8089], ["O", 0.1286, 0.5935, 0.907], ["O", 0.4471, 0.4781, 0.8963], ["O", 0.7041, 0.7196, 0.8758], ["Sm", 0.8976, 0.6121, 0.8125], ["O", 0.3279, 0.6687, 0.9639], ["O", 0.5035, 0.5035, 0.6456], ["O", 0.9776, 0.2058, 0.6995], ["Sm", 0.8471, 0.308, 0.6869], ["Sm", 0.8336, 0.9316, 0.8522], ["O", 0.7566, 0.1347, 0.7873], ["O", 0.8144, 0.1583, 0.9665], ["Sc", 0.6714, 0.1818, 0.9408], ["Sc", 0.3807, 0.3265, 0.6731], ["O", 0.8409, 0.6688, 0.6485], ["O", 0.79, 0.1166, 0.8572], ["O", 0.3882, 0.0631, 0.7883], ["Sm", 0.1732, 0.72, 0.8637], ["O", 0.1246, 0.7778, 0.8186], ["Sm", 0.6523, 0.4848, 0.87], ["O", 0.8396, 0.6763, 0.9611], ["Sm", 0.1749, 0.2875, 0.7306], ["O", 0.5719, 0.2455, 0.8497], ["O", 0.3172, 0.1525, 0.6459], ["Sc", 0.9208, 0.0802, 0.7859], ["O", 0.9875, 0.0131, 0.9638], ["O", 0.2857, 0.1422, 0.8436], ["O", 0.0058, 0.4804, 0.9658], ["Sm", 0.2131, 0.4554, 0.8066], ["O", 0.0866, 0.0449, 0.7631], ["O", 0.2182, 0.8919, 0.8973], ["O", 0.4638, 0.7359, 0.9089], ["O", 0.3983, 0.8983, 0.7239], ["O", 0.2534, 0.1568, 0.7029], ["O", 0.2359, 0.5507, 0.8509], ["Sm", 0.5778, 0.6991, 0.7836], ["O", 0.4139, 0.9066, 0.8581], ["O", 0.0026, 0.4763, 0.6491], ["Sm", 0.6524, 0.6875, 0.9297], ["O", 0.617, 0.8438, 0.8237], ["O", 0.1967, 0.8336, 0.6475], ["O", 0.99, 0.4455, 0.8147], ["O", 0.3287, 0.4595, 0.6983], ["O", 0.992, 0.0112, 0.6455], ["Sm", 0.1326, 0.9802, 0.9331], ["O", 0.1059, 0.3164, 0.8926], ["O", 0.8778, 0.8196, 0.8047], ["O", 0.8958, 0.5559, 0.8631], ["O", 0.5155, 0.0435, 0.645], ["Sm", 0.6296, 0.0221, 0.7436], ["O", 0.716, 0.2631, 0.7311], ["Sm", 0.4738, 0.6804, 0.8618], ["Sm", 0.8812, 0.3644, 0.7702], ["O", 0.6938, 0.4104, 0.7894], ["O", 0.161, 0.3256, 0.9617], ["O", 0.1888, 0.3356, 0.6463], ["Sc", 0.3875, 0.0765, 0.8767], ["Sm", 0.6748, 0.6478, 0.6804], ["Sm", 0.27, 0.5071, 0.925], ["Sc", 0.1872, 0.4851, 0.6727], ["O", 0.6686, 0.6367, 0.7386], ["Sm", 0.4657, 0.3188, 0.9331], ["Sm", 0.9437, 0.3581, 0.8667], ["Sm", 0.6085, 0.4094, 0.74], ["O", 0.4661, 0.5098, 0.819], ["O", 0.6613, 0.8338, 0.6495], ["O", 0.6922, 0.4875, 0.9152], ["O", 0.335, 0.6311, 0.7732], ["Sm", 0.9673, 0.1757, 0.9322], ["O", 0.1686, 0.8268, 0.9626], ["O", 0.1213, 0.8506, 0.7231], ["O", 0.3857, 0.3041, 0.7592], ["O", 0.8431, 0.2987, 0.9134], ["O", 0.5855, 0.4036, 0.6908], ["O", 0.0495, 0.2893, 0.7712], ["O", 0.5121, 0.0099, 0.9656], ["Sm", 0.6009, 0.0569, 0.8287], ["O", 0.3111, 0.1447, 0.9643], ["O", 0.2824, 0.1694, 0.9024], ["O", 0.8263, 0.1646, 0.6466], ["Sc", 0.1563, 0.1833, 0.8721], ["O", 0.6784, 0.0127, 0.6969], ["Sm", 0.3057, 0.057, 0.7415], ["Sm", 0.4669, 0.2925, 0.8087], ["Sm", 0.3647, 0.8521, 0.9321], ["O", 0.6687, 0.8411, 0.9633], ["O", 0.8786, 0.8655, 0.6976], ["Sm", 0.9081, 0.8123, 0.7456], ["O", 0.4906, 0.5062, 0.9622], ["O", 0.9874, 0.0177, 0.8942], ["O", 0.0783, 0.4937, 0.7114], ["O", 0.6622, 0.333, 0.9641], ["O", 0.331, 0.6586, 0.648], ["O", 0.0337, 0.1207, 0.8267], ["Sc", 0.8494, 0.0191, 0.676], ["Sm", 0.1821, 0.6844, 0.7416], ["O", 0.7586, 0.9177, 0.7596], ["Sm", 0.113, 0.9429, 0.6762], ["Sm", 0.9196, 0.5447, 0.9308], ["O", 0.5051, 0.1215, 0.9132]]}, "definitions": "The barrier for holes is the channel's valence edge less the insulator's, and that for electrons is the insulator's conduction edge less the channel's. By our own rule, the glass's valence edge passes over one filled level for every 20 anions, which in oxides usually puts it 0.2 to 0.7 eV under the highest, and with nitrogen can put it further. Its conduction edge passes over up to as many empty levels that are spread over fewer than ten atoms.", "notes_on_the_results": {"caveats": ["Half or more of this design's stacks partly crystallised, so its mean barriers aren't those of a wholly amorphous insulator."]}, "run_times": ["r²SCAN and HSE06 on the channel's crystal in our DFT code (8 atoms): 8 s on 16 vCPUs (Intel Xeon).", "melt, quench and vibrations of the glass with PET-MAD, 6 runs (100 atoms): 2,267 to 2,489 s each on 4 vCPUs (AMD EPYC).", "r²SCAN relaxation of the glass in our DFT code, 6 runs (100 atoms): 123 to 608 s each on 16 vCPUs (AMD EPYC, Intel Xeon).", "levels of the glass in our DFT code, once with HSE06 and twice with dielectric-dependent PBE0, 6 runs (100 atoms): 244 to 701 s each on 16 vCPUs (AMD EPYC, Intel Xeon).", "melt and quench of the insulator on the channel with PET-MAD, 10 runs (270 atoms): 1,084 to 4,039 s each on 16 vCPUs (AMD EPYC).", "r²SCAN relaxation of the stack in our DFT code, 10 runs (366 atoms): 302 to 954 s each on 16 vCPUs (AMD EPYC, Intel Xeon)."]}